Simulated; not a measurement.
{"formula": "KAmSiS4", "space_group": "P2_1", "property": "refractive index and optical absorption", "method": {"name": "r²SCAN+rVV10 by independent particles, moved to HSE06's gap, without excitons, local fields, phonons or spin–orbit coupling", "program": "dft", "known_error": "We have no test on magnets, and in our tests on 54 other crystals with direct gaps over 1.2 eV, it missed the refractive index measured below the gap by 3% on average."}, "notes": ["Spin–orbit coupling, which is left out, splits a partly filled f shell, and may change the gap and this spectrum markedly.", "The onsets share the error of HSE06's gap. We have no test on such magnets, and in our tests on four magnetic dioxides of actinides HSE06 missed the measured gap by 0.3 eV on average.", "Coordinates of k are in the reciprocal axes of the conventional cell.", "The remaining notes are on the crystal's structure and ground state.", "Nearly all the compounds of Am from which the hull is built are copies of like elements' compounds, so a missing competing phase is likelier than usual.", "A partly filled 5f shell has several states in r²SCAN, and a calculation can end in one that is up to 0.1 eV per atom above the lowest, with another gap and another ranking of the magnetic orders. In our tests against measurement, r²SCAN bound trivalent americium too weakly, by about 0.8 eV for each Am atom, and tetravalent by 0.4. So it can make americium divalent where it really isn't.", "The ground state's moments on americium are the spins alone, without the orbital moments that spin–orbit coupling brings. In trivalent americium, the usual kind, the orbital moment cancels the spin, so americium may really have no moment.", "r²SCAN puts the filled 5f levels of americium too high and the empty ones too low, so the real gap may be much wider than r²SCAN's.", "The ground state's two gaps alone don't show whether spin–orbit coupling has inverted the bands.", "r²SCAN+rVV10 can choose the wrong magnetic order, or give one to a crystal that really has none."], "caution": "Some of these results are doubtful; see the notes after them.", "structure": {"cell": {"a": 6.495, "b": 6.641, "c": 8.47, "beta": 107.64}, "sites": [["K", "2a", 0.2299, 0, 0.4341], ["Am", "2a", 0.2654, 0.0297, 0.9445], ["Si", "2a", 0.285, 0.4833, 0.1829], ["S", "2a", 0.0918, 0.4792, 0.3418], ["S", "2a", 0.0856, 0.4362, 0.9351], ["S", "2a", 0.4722, 0.7504, 0.2099], ["S", "2a", 0.4781, 0.7518, 0.7708]], "relaxed_in": "r²SCAN+rVV10", "starting_structure": "a guess, made by putting other elements into another crystal's structure, with its cell estimated from like compounds, by learned potentials and a fit to DFT's volumes"}, "values": {"refractive_index_at_long_wavelengths": 2.17, "electronic_permittivity": 4.69, "refractive_index_at_589_nm": 2.43, "refractive_index_at_589_nm_by_polarisation": {"nearly perpendicular to the ab plane": 2.22, "along b": 2.44, "at 3° from a": 2.61}, "birefringence_at_long_wavelengths": 0.158, "birefringence_at_589_nm": 0.391, "abbe_number": null, "onset_of_direct_absorption_at_1_per_μm_eV": 2.14, "onset_above_band_gap_eV": 0.03, "onset_of_direct_absorption_at_10_per_μm_eV": 2.4, "direct_absorption_at_589_nm_per_μm": 0, "efficiency_of_an_ideal_solar_cell_0.5_μm_thick_by_direct_absorption_percent": 19.0}, "ground_state": {"method": "r²SCAN+rVV10", "program": "dft", "energy_above_hull_meV_per_atom": 0, "magnetic_order": "ferromagnetic", "kind_of_order_is_decided_in_this_method": false}, "notes_on_the_results": {"notes": ["Every transition is moved up by 1.68 eV, which makes the least direct gap 2.12 eV, as in HSE06. That is also its band gap, to within 0.02 eV.", "The transition across r²SCAN+rVV10's least direct gap, at a point near k = (0.12, 0, 0.42), is forbidden or nearly so: its Kane energy 2|p|²/m is under 0.01 eV. No transition at that point up to 3.0 eV higher has a mean Kane energy of 1 eV.", "Some polarisation reaches 1 per μm at 2.13 eV, and at 2.30 eV all of them do, a spread of 0.17 eV. The first polarisation lies nearly perpendicular to the bc plane and the last nearly perpendicular to the ab plane, 85° apart.", "Up to 9 eV, the mean ε₂, smoothed by 0.1 eV, has peaks of 2.0 at 2.5 eV and 1.2 at 3.7 eV.", "The mean index doesn't rise from 656 nm to 486, where it is 2.30 and 2.14, so it has no Abbe number.", "Sunlight (AM1.5G) offers 12.3 mA/cm² above the band gap of 2.11 eV, of which a film 500 nm thick on a mirror, with no reflection at its front, absorbs 11.4. With only the radiative loss of a perfect absorber with that gap, a film's efficiency would be 19.0%. That is as uncertain as the absorption near the edge.", "The shift exceeds the gap that it corrects, so the strength of the absorption near the edge is uncertain. Where that absorption is strong, the index is uncertain too, even at long wavelengths. In a magnet one shift for all transitions is crude, and those within an ion's own shell, which colour many such crystals, are missing. With Am, spin–orbit coupling could lower the edge by anything from almost nothing to about 1.2 eV, and no value from this spectrum is corrected for that. If p, d or f levels of Am form a band edge, spin–orbit coupling mixes them, which can brighten a weak or forbidden transition, though not one that parity forbids, and can shrink the spread between polarisations. r²SCAN+rVV10 misplaces the f levels of Am, so the transitions from or to them are unreliable.", "The remaining notes are on the crystal's structure and ground state.", "The magnetic order is undecided, since the lowest states are too close to rank with confidence."]}, "run_times": {"this_property": ["HSE06 single point with band energies, 2 runs (14 atoms, 24 k-points, bands at 6 k-points, spin-polarised): 3.6 to 7.8 min each on 16 vCPUs.", "PBEsol+U single point, 2 runs (14 atoms, 12 k-points, spin-polarised): 23 to 58 s each on 4 vCPUs (Intel Xeon).", "PBEsol+U search for the lowest filling of the orbitals (14 atoms, 12 k-points, spin-polarised, light settings): 90 s on 4 vCPUs (Intel Xeon).", "r²SCAN+rVV10 single point with independent-particle optics, 2 runs (14 atoms, 120 k-points, spin-polarised): 2.5 min (1 k-point for the optics, 42 empty bands) and 16 min (88 empty bands, k·p interpolation between the k-points) on 16 vCPUs (Intel Xeon).", "Together these used 8.1 vCPU-hours."]}}